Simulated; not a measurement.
{"step": "AlH3(N(CH3)3)* → AlH3* + N(CH3)3*", "covered_by": "F*, 14 in the cell, or 13.0 a nm²", "face": "RuAl(100)", "about": "Part of a network of reactions for the thermal atomic layer deposition of RuAl on itself. The slab was cut from the crystal at rev-vdW-DF2's lattice (a = 2.993 Å), and is 8.8 Å thick, with its lowest 57% of atoms held and Al outermost. In rev-vdW-DF2 it had the lowest surface energy of 8 endings of 5 low-index faces that aren't polar, each in its smallest cell, at chemical potentials midway between those of the film's equilibria with its two neighbouring solids. In rev-vdW-DF2's tests of this slab with Cl, CO and an adatom, a finer k-mesh than the energies' moved an energy of adsorption by up to 0.02 eV (0.9%), a wider cell (where the site was the same) by 0.02 eV (0.9%), and more held layers by 0.02 eV (1.2%), where the percentages are of those energies' mean size.", "method": "Plane-wave PAW DFT in our DFT code. rev-vdW-DF2 made the structures and vibrations, from starts that learned potentials proposed, and r²SCAN+rVV10, optB88-vdW and RPBE are single points on those structures. optB88-vdW is close kin to rev-vdW-DF2, so their agreement shows little. RPBE has no dispersion, so it binds large fragments too weakly, to the slab and to each other. A star marks what is adsorbed. Energies are electronic, with no zero-point energy unless they say so. PET-MAD ran with D3 dispersion. The slab is Al48Ru36, with its lowest 48 atoms held, in a cell of 1.07 nm² by 27.5 Å, with a dipole correction. Its k-mesh is 2×2 shifted for structures and 3×3 for energies, which are extrapolated from a Gaussian smearing of 0.2 eV. Each energy had a search for lower electronic states. rev-vdW-DF2's also tested for a magnet, and the other methods have spin only where it found one. In a bond or a structure the slab's atoms are marked (s) and the layer's (l), and z is from the slab's highest atom under the layer alone. Atoms count as bonded within 1.22 times the sum of their covalent radii plus 0.1 Å, and hollows of different stacking aren't told apart. Wavenumbers are with the slab held still, so by the reduced mass the stretch of a bond to one of its atoms is too low, by up to about half where that atom is much the lighter. The layer is held still too, so the stretch of a heavy atom's bond to one of its light atoms can be several times too low. The layer's copies are spectators, and whatever the equation names is added to them. Every structure has that same count, which stay whole on the slab but are arranged anew, and its energy is taken against the layer alone, as its own search arranged it, which needn't be the lowest way. What is added can squeeze the spectators into the rest of a small cell, which can cost more than on a wide face at this coverage. Only a metal atom that is added, bare or in a complex, may bond to spectators, and not if one of its ligands is their like. Any other bond to one counts as another species, and so as another step. Whether such a layer would form, or last at a process's temperature, isn't tested here. Each reactant and product is at its lowest found, in a cell of its own with the whole layer. But AlH3(N(CH3)3)* was sought by landing the free molecule, so a lower form may lie behind a barrier. A path may pass through such a form, and the values still count from the given one.", "the_layer_alone_in_rev-vdW-DF2": {"copies_by_their_bonds": {"F to 2 Al": 10, "F to 1 Al": 4}, "it_rebuilds_the_face": "It moves atoms of the slab by up to about 1.0 Å."}, "search": "The learned potential PET-MAD began 18 scans and 40 guesses with the bonds half made, tried tops in 32 further arrangements of the spectators, and refined the lowest. DFT tried 2 of its lowest paths, and a lower one may exist. Moves between sites, of the spectators too, are taken to be faster than the step.", "known_errors": ["Against 15 barriers of small molecules on Ru, Rh, Ir and NiAl, derived from measurements (three are those of functionals that match molecular beams, one of them RPBE), the mean absolute error was 0.41 eV (46% of the mean size) in rev-vdW-DF2, 0.50 (55%) in r²SCAN+rVV10, 0.35 (39%) in optB88-vdW and 0.16 (18%) in RPBE. On average rev-vdW-DF2 put the 7 from the gas 0.56 eV (77%) too low, the 5 splittings on the surface 0.29 eV (31%) too low and the 3 recombinations 0.28 eV (22%) too high. In rev-vdW-DF2, 29 differences between them of over 0.2 eV (0.87 on average) were 58% off, and 86% had the right sign. So rev-vdW-DF2 missed our pass mark (0.2 eV and 25%, with differences under 50% off and 85% right in sign). RPBE met it. Trends between faces are barely tested. No measured case had a halogen, a precursor or a large ligand, or was on Mo or a silicide.", "In all 26 whole reactions that were checked against tabulated enthalpies (of metal halides, carbonyls and RuO₄), all four methods put the way from the gaseous precursor to the film too far uphill, by a mean 1.6 to 1.9 eV a molecule (47% to 57% of the mean size). Their spread doesn't show this error, and how it's shared among the steps is unknown.", "That check is of clean faces. Among spectators only two values were checked, water's binding among O on Ru and CO's barrier to burning among O on Rh (with 0.44 of a layer, against the measured 0.5), and the mean absolute error was 0.18 eV (20% of the mean size) in rev-vdW-DF2, 0.33 (37%) in r²SCAN+rVV10, 0.18 (21%) in optB88-vdW and 0.27 (30%) in RPBE. These are too few for a pass.", "A lower arrangement may exist. A fragment that is no step's reactant has seldom had such a start.", "Of 161 random states and tops on covered faces, a search twice as long from another seed found one lower by over 0.1 eV for 29 (18%), by 1.12 eV at most, and only a higher one for 25. It found one for 1 of the 2 that had none.", "In 14 random cases with no spin in the narrower cells, VASP's r²SCAN+rVV10 gave the saddles' heights over their two ends within 0.008 eV of this program's on average (1.0% of their mean size), and 0.04 eV at worst."], "outcome": "On the lowest proposed path DFT couldn't converge this step's saddle, so the barrier is only an estimate, which may be too high or too low. The top is no stationary point: DFT relaxed it with its reacting coordinates held where PET-MAD's path was highest, and with springs on any other bond within the adsorbate that was about to part. Its distances from the slab were held too, as a first relaxation slid away from that point or was otherwise unsound. ", "top_above_the_reactants_eV": {"clean": {"rev-vdW-DF2": 0.75, "r²SCAN+rVV10": 0.89, "optB88-vdW": 0.74, "RPBE": 0.61}}, "top_above_the_free_molecule_eV": {"clean": {"rev-vdW-DF2": -1.35, "r²SCAN+rVV10": -1.44, "optB88-vdW": -1.33}}, "entrance": "PET-MAD pressed the molecule through the layer onto the slab and lifted it off in several ways, and DFT relaxed only the highest point of the lowest one or two, with the height of its centre held and springs that keep its bonds from stretching far, which can raise it. A point whose layer then moved by over 0.8 Å is passed over, so the easiest way in may be lower. It lay 2.0 Å from the slab, and at -0.69 eV against the free molecule in rev-vdW-DF2. So no clear barrier over the gas was seen, but the potential may hide one further in. In rev-vdW-DF2 it takes 0.8 eV/Å to hold it there, so it's on a steep slope, and the top lies elsewhere. The layer moved by up to 0.4 Å in that relaxation, so a point further in may lie higher.", "in_rev-vdW-DF2": {"apart": {"AlH3(N(CH3)3)*": "Al to 3 Al; H to 1 Al (×2); H to 1 Ru; Al to a spectator's F (×2)"}, "at_the_top": {"bonds_to_the_slab_Å": {"Al1–Al(s)": [2.53, 2.58, 3.01, 3.02], "Al1–Ru(s)": [2.56], "H15–Al(s)": [1.68], "H16–Ru(s)": [1.7], "H17–Al(s)": [1.87]}, "own_bonds_Å": {"C2–N6": 1.45, "N6–C7": 1.45, "N6–C11": 1.45, "Al1–H15": 1.77, "Al1–H16": 1.91, "Al1–H17": 1.63}, "bader_charge_e": 0.58, "bader_charges_e": {"Al1": 2.35, "C2": 0.34, "N6": -0.9, "C7": 0.34, "C11": 0.34}, "work_function_eV": {"the_layer_alone": 6.66, "with_it": 5.13}, "moment_of_the_cell_μB": 0.27, "wavenumbers_cm-1": "37 37 58 88 108 127 229 235 244 262 331 395 412 426 448 589 693 695 807 822 1015 1020 1023 1035 1065 1068 1139 1238 1257 1262 1383 1385 1413 1416 1422 1426 1443 1446 1450 1504 1582 1716 2822 2824 2836 2973 2980 2995 3025 3028 3052", "to_the_nearest_spectators_Å": ["Al1–F(l) 1.79", "Al1–F(l) 1.81", "H10–F(l) 2.37"]}}, "doubts": ["Some of these results are doubtful; see the notes after them."], "notes_on_the_results": {"doubts": ["In rev-vdW-DF2 3 of 6 starts of AlH3(N(CH3)3)* didn't stay as they were. The lowest of those became AlH2(N(CH3)3)* + H*, 0.44 eV below the given state, which may be short-lived.", "The top, with the layer, moves an atom of the slab by about 1.34 Å, so it doesn't simply lie on the face as that was cut."]}, "run_times": ["a search for a fragment's layers with the learned potential PET-MAD (109 atoms): 2,915 s on 16 vCPUs (AMD EPYC).", "anneals by molecular dynamics, and relaxations with a learned potential, and not DFT (98 atoms): 119 s on one shared H100.", "relaxations with a learned potential, and not DFT (98 atoms): 1 s on one shared H100.", "rev-vdW-DF2 relaxation of a slab in our DFT code, 5 runs (98 atoms): 73 to 86 s each on 16 vCPUs (AMD EPYC).", "rev-vdW-DF2 single point on a slab in our DFT code, with a search for lower electronic states, 4 runs (98 to 115 atoms): 65 to 1,175 s each on 16 vCPUs (AMD EPYC, Intel Xeon).", "a search for a fragment's poses with the learned potential PET-MAD (101 atoms): 1,274 s on 16 vCPUs (AMD EPYC).", "a search for a step's saddles with the learned potential PET-MAD, 2 runs (101 to 115 atoms): 1,861 to 2,517 s each on 16 vCPUs (AMD EPYC, Intel Xeon).", "a search for a fragment's poses among spectators with the learned potential PET-MAD (115 atoms): 1,800 s on 16 vCPUs (AMD EPYC).", "rev-vdW-DF2 search for a saddle and its ends in our DFT code, with the learned potential PET-MAD choosing the steps (115 atoms): 1,177 s on 16 vCPUs (Intel Xeon).", "r²SCAN+rVV10 single point on a slab in our DFT code, with a search for lower electronic states (98 atoms): 108 s on 16 vCPUs (AMD EPYC).", "optB88-vdW single point on a slab in our DFT code, with a search for lower electronic states (98 atoms): 55 s on 16 vCPUs (AMD EPYC).", "RPBE single point on a slab in our DFT code, with a search for lower electronic states (98 atoms): 24 s on 16 vCPUs (AMD EPYC).", "rev-vdW-DF2 relaxation of a held top in our DFT code, with the learned potential PET-MAD choosing the steps (115 atoms): 323 s on 16 vCPUs (Intel Xeon).", "r²SCAN+rVV10 single point on a slab in our DFT code, with a search for lower electronic states (115 atoms): 942 s on 32 vCPUs (AMD EPYC).", "optB88-vdW single point on a slab in our DFT code, with a search for lower electronic states (115 atoms): 366 s on 32 vCPUs (Intel Xeon).", "RPBE single point on a slab in our DFT code, with a search for lower electronic states (115 atoms): 130 s on 32 vCPUs (AMD EPYC).", "rev-vdW-DF2 force constants of an adsorbate by finite differences in our DFT code, 3 runs (115 atoms): 535 to 1,132 s each on 16 vCPUs (AMD EPYC, Intel Xeon)."]}